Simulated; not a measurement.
{"step": "CHCHC* → CHC* + CH*", "face": "Al₃Sc(111)", "about": "Part of a network of reactions for the thermal atomic layer deposition of Al3Sc on itself. The slab was cut from the crystal at rev-vdW-DF2's lattice (a = 4.094 Å), and is 7.3 Å thick, with its lowest 50% of atoms held and Al and Sc outermost. In rev-vdW-DF2 it had the lowest surface energy of 9 endings of 5 low-index faces that aren't polar, each in its smallest cell, at chemical potentials midway between those of the film's equilibria with its two neighbouring solids. In rev-vdW-DF2's tests of this slab with Cl, CO and an adatom, a finer k-mesh than the energies' moved an energy of adsorption by up to 0.03 eV (2.3%), a wider cell (where the site was the same) by 0.04 eV (2.8%), and more held layers by 0.11 eV (7.6%), where the percentages are of those energies' mean size.", "method": "Plane-wave PAW DFT in our DFT code. rev-vdW-DF2 made the structures and vibrations, from starts that learned potentials proposed, and r²SCAN+rVV10, optB88-vdW and RPBE are single points on those structures. optB88-vdW is close kin to rev-vdW-DF2, so their agreement shows little, and RPBE has no dispersion, so it binds large fragments too weakly. A star marks what is adsorbed. Each fragment is alone in its cell on a clean face, where a film that grows is crowded and rough. Energies are electronic, with no zero-point energy unless they say so. The slab is Al48Sc16, with its lowest 32 atoms held, in a cell of 1.16 nm² by 22.5 Å, with a dipole correction. Its k-mesh is 2×2 shifted for structures and 3×3 shifted for energies, which are extrapolated from a Gaussian smearing of 0.2 eV. Each energy had a search for lower electronic states. rev-vdW-DF2's also tested for a magnet, and the other methods have spin only where it found one. Wavenumbers are with the slab held still, so by the reduced mass the stretch of a bond to one of its atoms is too low, by up to about half where that atom is much the lighter. Reactants and products are each at their lowest found, and apart, from runs that aren't among those timed here. Atoms count as bonded within 1.22 times the sum of their covalent radii plus 0.1 Å, and hollows of different stacking aren't told apart.", "search": "The learned potential PET-MAD began 18 scans and 40 guesses with the bonds half made, and refined the lowest, which it also tried at 24 other places. Another learned potential climbed from 32 copies of the lowest tops. DFT tried 4 of the lowest paths, and a lower one may exist. Moves between sites and conformers are taken to be faster than the step. One calculator jumped between all these structures, which is the likely cause of any warning on its trajectory's energy.", "known_errors": ["Against 15 barriers of small molecules on Ru, Rh, Ir and NiAl, derived from measurements (three are those of functionals that match molecular beams, one of them RPBE), the mean absolute error was 0.41 eV (46% of the mean size) in rev-vdW-DF2, 0.50 (55%) in r²SCAN+rVV10, 0.35 (39%) in optB88-vdW and 0.16 (18%) in RPBE. On average rev-vdW-DF2 put the 7 from the gas 0.56 eV (77%) too low, the 5 splittings on the surface 0.29 eV (31%) too low and the 3 recombinations 0.28 eV (22%) too high. In rev-vdW-DF2, 29 differences between them of over 0.2 eV (0.87 on average) were 58% off, and 86% had the right sign. So rev-vdW-DF2 missed our pass mark (0.2 eV and 25%, with differences under 50% off and 85% right in sign). RPBE met it. Trends between faces are barely tested. No measured case had a halogen, a precursor or a large ligand, or was on Mo or a silicide.", "A random 162 steps were searched again on PET-MAD alone, about three times as hard and from another seed. In rev-vdW-DF2 its top was over 0.1 eV lower (about 14% of a typical barrier) in 24, and that much higher in 11. Only 10 of the lower ones were converged saddles that lead to the products, and those were at most 0.5 eV lower.", "As a test of the program alone, VASP made r²SCAN+rVV10 single points on the same structures for 1099 steps of smaller fragments without spin. Its barriers differed from our DFT code's by a mean 0.004 eV (0.6% of their mean size), and by at most 0.03."], "outcome": "The top is a saddle that was converged on DFT's forces, with a negative curvature along its mode. DFT relaxations from its two sides gave the structures before and after it. Those could stop at 0.05 eV/Å, so either may be a shelf and no true minimum.", "top_above_the_reactants_eV": {"rev-vdW-DF2": 1.4, "r²SCAN+rVV10": 1.39, "optB88-vdW": 1.38, "RPBE": 1.42, "range": "0.04 eV, 3% of their mean size (0.02 eV without RPBE)"}, "reaction_energy_eV": {"rev-vdW-DF2": 0.67, "r²SCAN+rVV10": 0.4, "optB88-vdW": 0.59, "RPBE": 0.88, "range": "0.48 eV, 76% of their mean size (0.27 eV without RPBE)", "signs": "agree"}, "rates": {"about": "By transition-state theory, at kT/h over the highest in free energy of the top and the two sides, with no tunnelling, diffusion or count of equivalent paths. Where two fragments meet, a constant is per site, and is to be multiplied by both coverages. The adsorbate's atoms vibrate harmonically on a rigid slab, with imaginary modes and those under 50 cm⁻¹ raised to that, which understates the entropy of what is loosely bound.", "°C": [200, 300, 400], "forward": {"rev-vdW-DF2_zero_point_change_to_the_top_eV": -0.12, "rev-vdW-DF2_prefactor_over_the_top_at_300_°C_per_s": "2.7e+13", "log10_rate_constant_per_s": {"rev-vdW-DF2": [-0.3, 2.2, 4.0], "r²SCAN+rVV10": [-0.2, 2.3, 4.0], "optB88-vdW": [-0.1, 2.4, 4.1], "RPBE": [-0.6, 2.0, 3.8], "range": [0.5, 0.4, 0.3], "range_without_RPBE": [0.2, 0.2, 0.1]}}, "backward": {"rev-vdW-DF2_zero_point_change_to_the_top_eV": 0.01, "rev-vdW-DF2_prefactor_over_the_top_at_300_°C_per_s": "1.6e+13", "log10_rate_constant_per_s": {"rev-vdW-DF2": [5.4, 6.8, 7.8], "r²SCAN+rVV10": [2.6, 4.5, 5.8], "optB88-vdW": [4.7, 6.2, 7.3], "RPBE": [7.3, 8.4, 9.1], "range": [4.7, 3.9, 3.3], "range_without_RPBE": [2.8, 2.3, 2.0]}}}, "in_rev-vdW-DF2": {"apart": {"CHCHC*": "C to 2 Al and 1 Sc; C to 1 Sc; C to 1 Al and 1 Sc", "CH*": "C to 3 Al and 1 Sc", "CHC*": "C to 3 Al and 1 Sc; C to 2 Al and 1 Sc"}, "along_the_path": {"before": {"eV_against_the_top_on_the_structures_mesh": -1.41, "parting_C2–C4_Å": 1.41, "bonded": "C to 2 Al and 1 Sc; C to 1 Sc; C to 1 Al and 1 Sc"}, "top": {"eV_against_the_top_on_the_structures_mesh": 0.0, "parting_C2–C4_Å": 2.3, "bonded": "C to 2 Al and 1 Sc (×2); C to 1 Al and 1 Sc"}, "after": {"eV_against_the_top_on_the_structures_mesh": -0.02, "parting_C2–C4_Å": 2.71, "bonded": "C to 2 Al and 1 Sc (×2); C to 1 Al and 1 Sc"}}, "at_the_top": {"bonds_to_the_slab_Å": {"C1–Al(s)": [1.96, 2.27], "C1–Sc(s)": [2.32], "C2–Sc(s)": [2.4], "C2–Al(s)": [2.47], "C4–Al(s)": [2.02, 2.08], "C4–Sc(s)": [2.12]}, "own_bonds_Å": {"C1–C2": 1.29, "C2–H3": 1.08, "C4–H5": 1.1}, "bader_charge_e": -2.93, "bader_charges_e": {"C1": -1.08, "C2": -0.38, "H3": 0.13, "C4": -1.63, "H5": 0.03}, "work_function_eV": {"clean": 4.43, "with_it": 4.21}, "d_band_centre_of_the_bonded_atoms_when_clean_eV": 1.95, "largest_move_of_a_slab_atom_Å": 0.16, "wavenumbers_cm-1": "41 136 278 323 386 411 438 492 600 627 769 856 1633 3001 3182", "structure_Å": "C1 0.00 0.00 1.28; C2 -1.03 0.51 1.87; H3 -1.38 1.05 2.73; C4 -3.20 0.20 1.18; H5 -3.61 0.42 2.17; Sc(s) -1.75 -0.74 -0.05; Al(s) 1.28 -0.81 0.04; Al(s) -0.19 1.85 -0.03; Al(s) -4.64 -0.82 0.09; Al(s) -3.22 1.85 -0.01"}}, "doubts": ["Some of these results are doubtful; see the notes after them."], "notes_on_the_results": {"doubts": ["On a rigid slab the saddle has no imaginary mode, so its lowest one is left out of the rates."]}, "run_times": ["a search for a fragment's poses with the learned potential PET-MAD (69 atoms): 512 s on 16 vCPUs (AMD EPYC).", "a search for a step's saddles with the learned potential PET-MAD (69 atoms): 1,203 s on 16 vCPUs (AMD EPYC).", "rev-vdW-DF2 search for a saddle and its ends in our DFT code, with the learned potential PET-MAD choosing the steps, 2 runs (69 atoms): 297 to 597 s each on 16 vCPUs (AMD EPYC).", "rev-vdW-DF2 relaxation of a slab in our DFT code (64 atoms): 17 s on 16 vCPUs (AMD EPYC).", "rev-vdW-DF2 single point on a slab in our DFT code, with a search for lower electronic states, 3 runs (64 to 69 atoms): 12 to 220 s each on 16 vCPUs (AMD EPYC).", "r²SCAN+rVV10 single point on a slab in our DFT code, with a search for lower electronic states, 2 runs (64 to 69 atoms): 69 to 83 s each on 16 vCPUs (AMD EPYC).", "optB88-vdW single point on a slab in our DFT code, with a search for lower electronic states, 2 runs (64 to 69 atoms): 29 to 48 s each on 16 vCPUs (AMD EPYC).", "RPBE single point on a slab in our DFT code, with a search for lower electronic states, 2 runs (64 to 69 atoms): 25 to 27 s each on 16 vCPUs (AMD EPYC).", "searches for saddles and their ends with a learned potential, and not DFT (69 atoms): 9 s on one shared H100.", "rev-vdW-DF2 force constants of an adsorbate by finite differences in our DFT code (69 atoms): 348 s on 16 vCPUs (AMD EPYC)."]}